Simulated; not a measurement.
{"formula": "AuF3", "space_group": "P6_122", "property": "Bader charges", "method": {"name": "r²SCAN+rVV10, with Bader's analysis of the density", "program": "our DFT code", "known_error": "In our tests on over 100 crystals, our DFT code's and VASP's mean charges of an element differed by 0.01 e in the median, and by about 0.3 e at most, in perchlorates, where our DFT code's match a calculation with all the electrons."}, "notes": ["A Bader charge is not an oxidation state: in a salt it's usually smaller, and in an alloy it also counts how the atoms share the space.", "Our own script averages the atoms' charges, and gives any maximum of the density on a bond between two like atoms of a non-metal or metalloid to those atoms.", "The values leave out spin–orbit coupling.", "The remaining notes are on the crystal's structure and ground state.", "In our tests on compounds of Rh, Ir, Pd, Pt or Au with oxygen or a halogen, the gap in r²SCAN+rVV10 was typically 30 to 50% narrower than HSE06's, which may itself be too wide.", "With spin–orbit coupling a gap in r²SCAN+rVV10 is usually too narrow, so it needn't be nearer the real one than the gap without."], "values": {"mean_charges_e": {"Au": 1.59, "F": -0.53}, "mean_basin_volumes_Å3": {"Au": 16.6, "F": 14.2}}, "structure": {"cell": {"a": 4.981, "c": 16.574}, "sites": [["Au", "6b", 0.235, 0.47, 0.25], ["F", "6a", 0.1426, 0, 0], ["F", "12c", 0.2214, 0.5414, 0.6623]], "relaxed_in": "r²SCAN+rVV10", "starting_structure": "a calculated one from the Materials Project"}, "ground_state": {"method": "r²SCAN+rVV10", "program": "our DFT code", "energy_above_hull_meV_per_atom": 0, "magnetic_order": "none"}, "run_times": {"this_property": ["Our DFT code, r²SCAN+rVV10 single point with Bader charges (24 atoms, 192 k-points): 17 s on 16 vCPUs (AMD EPYC)."]}}